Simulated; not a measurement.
{"formula": "La5Pd2Au5", "space_group": "C2/m", "property": "optical response and colour of a metal", "method": {"name": "r²SCAN", "program": "dft", "known_error": "In our tests on 21 metals, its reflectance near 633 nm missed the measured one by 4 percentage points in the median, but by 19 to 28 in copper, TiN and AuAl₂, and in an earlier test by 38 in VN."}, "notes": ["The spectrum is that of independent particles, without local fields or spin–orbit coupling. The free electrons' damping isn't calculated, but taken as 0.1 eV. The transitions between bands are smeared by 0.1 eV, and their lifetimes, which would smooth peaks and dips, are left out.", "A reflectance is a flat surface's at normal incidence, and the colour is that of its mirror reflection in daylight. They and ε are means over polarisations. The film is free-standing and has that mean ε, and the sunlight is AM1.5G. The sphere is far smaller than the wavelength, and a value for a range is a mean over photon energy.", "r²SCAN puts the filled d bands of Au too high, so any transitions from them begin too low, in a true metal by some tenths of an eV. r²SCAN misplaces the f levels of La, so the transitions from or to them are unreliable.", "The lowest plasmon is taken as the first energy at which ε₁ rises through zero with an ε₂ under 2, or under 5 if that zero is sharp. The strongest peak of energy loss can lie far higher. Over 8 eV ε₁ often grazes zero, so the plasmon can be many eV wide, and another zero could have counted. Its energy hasn't been tested against measurement."], "values": {"unscreened_plasma_energy_of_free_electrons_eV": 3.05, "least_unscreened_plasma_energy_over_polarisations_eV": 2.34, "polarisation_of_plasmon_and_onset": "in the direction in which the crystal conducts best", "lowest_plasmon_eV": 11.57, "interband_onset_eV": null, "reflectance_percent": {"450 nm": 37, "550 nm": 47, "633 nm": 57, "650 nm": 59}, "permittivity_at_633_nm": {"ε1": -6.0, "ε2": 11}, "interband_ε2": {"0.5 eV": 86, "0.75 eV": 48, "1 eV": 34, "1.25 eV": 26, "1.5 eV": 19, "2 eV": 10, "3 eV": 8.8, "5 eV": 7.2}, "plasmonic_quality_−ε1/ε2_at_633_nm": 0.55, "colour_CIELAB": {"L*": 75, "a*": 5, "b*": 12, "C*": 13}, "sunlight_absorbed_by_an_opaque_piece_percent": 41, "daylight_through_a_10_nm_film_percent": 43, "width_of_hyperbolic_range_eV": 0.0, "absorption_of_a_small_sphere_in_water_um2_per_um3": {"400 to 700 nm": 25, "700 to 1350 nm": 6.0}, "mean_interband_ε2_from_800_to_2500_nm": 38}, "structure": {"cell": {"a": 16.981, "b": 4.143, "c": 11.931, "beta": 132.79}, "sites": [["La", "2a", 0, 0, 0], ["La", "4i", 0.0997, 0, 0.4044], ["La", "4i", 0.1959, 0, 0.8128], ["Pd", "4i", 0.372, 0, 0.7481], ["Au", "2d", 0, 0.5, 0.5], ["Au", "4i", 0.2646, 0, 0.3339], ["Au", "4i", 0.4197, 0, 0.1371]], "relaxed_in": "r²SCAN", "starting_structure": "a calculated one from the Alexandria database"}, "ground_state": {"method": "r²SCAN", "program": "dft", "energy_above_hull_meV_per_atom": 21, "magnetic_order": "none"}, "notes_on_the_results": {"notes": ["The free electrons' plasma energy is 3.05 eV (3.7 along b, 3.0 at 14° from a and 2.3 at 57° from c). The plasmon is given for light polarised in the direction in which the crystal conducts best. That polarisation's ε₁ first rises through zero at 2.75 eV, but with an ε₂ of 7.8 that is too damped to count as a plasmon. The lowest zero that is sharp, or has little loss, is the plasmon at 11.57 eV.", "For light polarised in the direction in which the crystal conducts best, the ε₂ of the transitions between bands is already over 1 at 0.3 eV, the lowest energy that is looked at, so no onset is given. A clear window, in which it stays under 1 just above the plasmon, is looked for only where the plasmon lies under 5 eV.", "At 633 nm, by axis, ε is −8.6 + 12i along b, −5.6 + 11i at 66° from a and −3.9 + 9.7i at 23° from c. Depending on the polarisation, the reflectance runs from 52 to 63%, a contrast of 11 points.", "The absorption of a small sphere of it in water has no strong, clear peak between 0.5 and 5 eV, but rises to 58 μm² per μm³ by 5 eV. The sphere's plasmon needs ε₁ near −3.5 and a small ε₂.", "From 4.72 eV to 5.52 eV, ε₁ is negative for one polarisation and positive for another, and that is the widest of several such stretches. But to count as hyperbolic it has to be larger in size than ε₂ in both, and no such range is 0.05 eV wide. Within that stretch it comes nearest at 5.27 eV, where ε is −0.85 + 7.6i along b and 0.90 + 7.8i at 9° from c."]}, "run_times": {"this_property": ["r²SCAN single point with independent-particle optics (12 atoms, 192 k-points, 250 bands, k·p interpolation between the k-points): 2.2 min on 16 vCPUs (AMD EPYC)."]}}